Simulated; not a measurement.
{"formula": "La3GaSi", "space_group": "P2_1/m", "property": "plasma frequency and Fermi velocity", "method": {"name": "r²SCAN", "program": "The DFT code and BoltzTraP2 26.3.1", "known_error": "In our tests on 28 metals, its plasma frequencies missed the measured ones by 13% in the median and were mostly too high, most of all in the magnets Fe and FeSn, at 1.7 and 2.6 times the measured."}, "notes": ["BoltzTraP2 interpolated the bands from 4004 irreducible k-points. The sums over the Fermi surface are at 300 K, without spin–orbit coupling. The plasma frequency is Drude's, unscreened. All electrons are taken to have one mean free path λ, which isn't calculated. Correlations that make electrons heavier are left out."], "values": {"plasma_frequency_eV": 1.58, "rms_fermi_velocity_1e5_m_per_s": 2.38, "resistivity_times_mean_free_path_1e-16_ohm_m2": 51.4, "lowest_plasma_frequency_eV": 1.23, "highest_plasma_frequency_eV": 1.92, "resistivity_times_mean_free_path_along_best_axis_1e-16_ohm_m2": 37.2, "resistivity_times_mean_free_path_along_worst_axis_1e-16_ohm_m2": 78.9}, "structure": {"cell": {"a": 6.839, "b": 4.751, "c": 8.653, "beta": 90.49}, "sites": [["La", "2e", 0.2438, 0.25, 0.0481], ["La", "2e", 0.2412, 0.25, 0.4581], ["La", "2e", 0.7478, 0.25, 0.2127], ["Ga", "2e", 0.5653, 0.25, 0.7505], ["Si", "2e", 0.942, 0.25, 0.7505]], "relaxed_in": "r²SCAN", "starting_structure": "a calculated one from the Alexandria database"}, "ground_state": {"method": "r²SCAN", "program": "dft", "energy_above_hull_meV_per_atom": 47, "magnetic_order": "none"}, "notes_on_the_results": {"notes": ["The plasma frequency is 1.92 eV at 3° from a, 1.52 at 3° from the normal to the ab plane and 1.23 along b, with a root mean square of 1.58. On their own k-mesh, these sums have 0.48 states per eV and atom at the Fermi level.", "The resistivity times λ is 37.2 × 10⁻¹⁶ Ω m² at 5° from a, 53.1 at 5° from the normal to the ab plane and 78.9 along b, with a harmonic mean of 51.4."]}, "run_times": {"this_property": ["r²SCAN single point with band energies, 10 runs (10 atoms, 144 k-points): from 14 s (bands at 84 k-points) to 95 s (bands at 1,492 k-points) on 16 vCPUs (AMD EPYC), summing to 6.6 min.", "BoltzTraP2, band interpolation and Boltzmann transport, 4 runs (10 atoms, 8 bands): from 3 s (84 irreducible k-points) to 12 s (1,492 irreducible k-points) on 4 vCPUs (AMD EPYC), summing to 22 s.", "BoltzTraP2, band interpolation and Boltzmann transport (10 atoms, 8 bands, 4,004 irreducible k-points): 59 s on 32 vCPUs (AMD EPYC).", "Together these used 2.3 vCPU-hours."]}}